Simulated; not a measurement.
{"material": "amorphous Ga₀.₅Si₀.₅O₁.₅N₀.₁₇ on GaN", "family": "amorphous insulators on GaN and silicon carbide", "design": {"channel": "GaN", "host": "Si", "guest": "Ga", "share": 0.5, "nitrogen": 0.1}, "what": "one cell of amorphous Ga₀.₅Si₀.₅O₁.₅N₀.₁₇", "formula": "Ga23N7O70Si23", "method": "Quenched from the melt with the learned potential PET-MAD, which also gave the vibrations, and relaxed with its cell in r²SCAN (our DFT code). The gap with vibrations is from one snapshot, so its difference from the gap at rest is noisy. A gap is at Γ. It passes over one filled level for every 20 anions, and up to as many empty ones that are spread over fewer than ten atoms. The optical permittivity is from r²SCAN in VASP.", "check_against_measurements": {"summary": "Barriers for holes were compared with 18 photoemission values from three groups, mostly of simple oxides on GaN. A change of insulator within one group's values was 0.63 eV off, against 1.03 eV for predicting no change, but among the metal oxides alone it was hardly better than predicting no change. Barriers for electrons failed the same check (1.6 eV off, no better than no change), and oxynitrides, the interface's own dipole and the other properties are unchecked.", "properties": {"barrier for holes": {"bar": "missed, with an error in a change of 0.63 eV, where 0.5 was allowed and predicting no change gives 1.03", "least_change_taken_as_resolved": "0.65 eV"}}, "failed": {"barrier for electrons": "an error in a change of 1.63 eV, against a bar of 0.50 and 1.60 for predicting no change"}}, "known_limit": "Against 12 measured cases on GaN and SiC, ten of this method's conduction edges were within about 0.8 eV, as often high as low. MgO's was about 3 eV too low, and that of an oxide of Al and Ti 1.5 eV too high. So a change in the barrier for electrons between insulators was no better than predicting none.", "caveats": ["By our own rule, a cell is partly crystallised if its cations' strongest Bragg peak is over half a perfect crystal's. Glassy ones have 0.15 to 0.4 of it, and some lie between.", "The hybrid's gaps of these glasses can miss those of real films by about 2 eV either way. Silica's is 9.9 eV against a measured 8.9 (Afanas'ev and Stesmans, 2000), and MgO's barriers on GaN are 2.3 eV for holes and 0.1 for electrons, against a measured 1.2 and 2.8 (Supardan and colleagues, 2019)."], "quench_ps": 14.4, "partly_crystallised": false, "density_g_cm3": 3.258, "optical_permittivity_zz": 2.627, "gap_ev": {"r2scan": 3.35, "hse06": 4.507, "dielectric_dependent_pbe0": 6.566, "dielectric_dependent_pbe0_with_vibrations": 6.474}, "cations": {"Ga": {"anions_around": 4.217, "median_bond_angstrom": 1.884}, "Si": {"anions_around": 4.0, "median_bond_angstrom": 1.634}}, "largest_force_left_ev_angstrom": 0.065, "structure_from_learned_potential": {"lattice_angstrom": [[12.093, 0.0, 0.0], [0.0, 12.093, 0.0], [0.0, 0.0, 12.093]], "sites_fractional": [["O", 0.5878, 0.7442, 0.3085], ["O", 0.0766, 0.3739, 0.7412], ["Si", 0.1902, 0.0204, 0.3539], ["O", 0.8921, 0.4329, 0.4713], ["Si", 0.943, 0.4178, 0.7509], ["O", 0.339, 0.6054, 0.9939], ["O", 0.7179, 0.1833, 0.0675], ["Ga", 0.6471, 0.2978, 0.1294], ["Ga", 0.7189, 0.1388, 0.6215], ["O", 0.854, 0.9421, 0.7926], ["O", 0.9643, 0.7035, 0.8307], ["O", 0.7256, 0.123, 0.7779], ["Si", 0.3299, 0.4112, 0.2964], ["Ga", 0.3879, 0.0269, 0.3911], ["O", 0.507, 0.296, 0.0835], ["Ga", 0.6309, 0.249, 0.8209], ["O", 0.1576, 0.6018, 0.1895], ["O", 0.2822, 0.4045, 0.1685], ["O", 0.5091, 0.6099, 0.1453], ["Ga", 0.8499, 0.9723, 0.4575], ["O", 0.7036, 0.9887, 0.1647], ["O", 0.5232, 0.0795, 0.0646], ["O", 0.7461, 0.2533, 0.4988], ["Si", 0.6018, 0.0347, 0.4363], ["O", 0.0239, 0.966, 0.5648], ["O", 0.7193, 0.4573, 0.5951], ["Ga", 0.7686, 0.1947, 0.3545], ["O", 0.702, 0.569, 0.253], ["N", 0.1328, 0.8963, 0.3909], ["N", 0.5089, 0.934, 0.4092], ["O", 0.2978, 0.9987, 0.8281], ["Ga", 0.2296, 0.2849, 0.0696], ["Si", 0.6628, 0.3436, 0.5587], ["O", 0.8871, 0.3047, 0.706], ["O", 0.5599, 0.3558, 0.474], ["O", 0.0287, 0.3058, 0.3543], ["Ga", 0.155, 0.0628, 0.5925], ["Si", 0.9589, 0.4212, 0.3551], ["O", 0.4136, 0.7257, 0.4335], ["O", 0.3301, 0.1883, 0.0205], ["Ga", 0.5637, 0.8895, 0.6387], ["O", 0.9502, 0.0183, 0.0915], ["Si", 0.3065, 0.8959, 0.7364], ["O", 0.1059, 0.2115, 0.5584], ["O", 0.215, 0.9197, 0.6365], ["O", 0.2044, 0.6667, 0.3898], ["Si", 0.0383, 0.859, 0.2959], ["O", 0.5198, 0.147, 0.3983], ["Si", 0.6196, 0.6623, 0.2083], ["O", 0.8757, 0.1615, 0.2532], ["Ga", 0.9797, 0.6651, 0.991], ["O", 0.8354, 0.8447, 0.5286], ["Ga", 0.0429, 0.6466, 0.7124], ["Si", 0.5379, 0.2804, 0.3653], ["O", 0.1246, 0.9556, 0.9674], ["O", 0.5369, 0.7084, 0.9532], ["O", 0.6065, 0.041, 0.5736], ["N", 0.2532, 0.8062, 0.8346], ["O", 0.9703, 0.8091, 0.0277], ["Si", 0.7253, 0.9934, 0.8255], ["Ga", 0.0173, 0.2109, 0.2264], ["O", 0.0918, 0.2483, 0.1081], ["O", 0.9546, 0.4698, 0.8723], ["O", 0.5073, 0.2005, 0.8834], ["O", 0.7667, 0.7175, 0.6891], ["Ga", 0.1106, 0.4647, 0.8738], ["Si", 0.5315, 0.7923, 0.4201], ["O", 0.7479, 0.7983, 0.9191], ["N", 0.2555, 0.0876, 0.4659], ["O", 0.0413, 0.5241, 0.3561], ["Si", 0.8325, 0.5178, 0.5538], ["O", 0.6903, 0.379, 0.8623], ["O", 0.1252, 0.6081, 0.9734], ["Ga", 0.1152, 0.8412, 0.5358], ["Si", 0.6713, 0.7115, 0.9783], ["Ga", 0.3006, 0.8818, 0.1811], ["N", 0.616, 0.7838, 0.534], ["O", 0.0581, 0.1003, 0.7324], ["O", 0.7101, 0.4261, 0.0757], ["O", 0.4404, 0.3328, 0.2968], ["O", 0.3365, 0.7467, 0.2319], ["O", 0.1015, 0.8922, 0.1781], ["O", 0.2045, 0.4085, 0.9753], ["Ga", 0.237, 0.6661, 0.8804], ["Si", 0.033, 0.9197, 0.059], ["O", 0.6836, 0.7297, 0.1105], ["Ga", 0.8453, 0.0145, 0.1998], ["Si", 0.1045, 0.6287, 0.3062], ["O", 0.1036, 0.1194, 0.32], ["O", 0.0614, 0.7154, 0.5864], ["O", 0.6993, 0.0061, 0.9519], ["Si", 0.7509, 0.7465, 0.56], ["O", 0.7176, 0.5889, 0.9388], ["N", 0.7307, 0.0477, 0.3878], ["O", 0.8748, 0.4067, 0.254], ["O", 0.9205, 0.5245, 0.664], ["O", 0.9168, 0.5773, 0.0885], ["O", 0.3195, 0.8893, 0.0352], ["O", 0.9215, 0.9314, 0.3142], ["O", 0.8512, 0.0754, 0.585], ["Ga", 0.8118, 0.5137, 0.1662], ["Ga", 0.8355, 0.7797, 0.8028], ["Ga", 0.0267, 0.2399, 0.6825], ["Si", 0.6573, 0.0629, 0.0645], ["O", 0.7991, 0.6334, 0.4996], ["O", 0.3621, 0.5391, 0.3213], ["O", 0.2499, 0.3551, 0.3859], ["O", 0.6274, 0.2671, 0.6639], ["N", 0.2993, 0.0066, 0.2664], ["O", 0.4209, 0.8764, 0.6762], ["O", 0.1668, 0.5741, 0.7716], ["Ga", 0.1643, 0.2382, 0.4199], ["Ga", 0.9428, 0.009, 0.6877], ["O", 0.527, 0.4931, 0.9616], ["O", 0.6515, 0.2771, 0.2873], ["Ga", 0.223, 0.527, 0.0805], ["Si", 0.6601, 0.4688, 0.9542], ["Si", 0.4742, 0.6055, 0.0151], ["Si", 0.248, 0.9176, 0.9279], ["Si", 0.3311, 0.6705, 0.3414], ["Si", 0.4633, 0.1917, 0.011], ["O", 0.6418, 0.9178, 0.7603], ["O", 0.0136, 0.7286, 0.3003]]}, "structure_after_r2scan": {"lattice_angstrom": [[11.966, 0.022, 0.119], [0.022, 12.143, 0.053], [0.119, 0.053, 12.166]], "sites_fractional": [["O", 0.5877, 0.7456, 0.3049], ["O", 0.0778, 0.3749, 0.7439], ["Si", 0.1887, 0.0206, 0.3522], ["O", 0.8925, 0.431, 0.4748], ["Si", 0.942, 0.4174, 0.7539], ["O", 0.3381, 0.605, 0.9944], ["O", 0.7215, 0.1794, 0.0666], ["Ga", 0.651, 0.294, 0.1294], ["Ga", 0.7139, 0.1366, 0.6211], ["O", 0.8527, 0.9411, 0.7894], ["O", 0.9628, 0.7035, 0.8307], ["O", 0.7251, 0.1224, 0.7766], ["Si", 0.3299, 0.4138, 0.296], ["Ga", 0.3884, 0.0291, 0.3837], ["O", 0.5099, 0.2934, 0.0848], ["Ga", 0.6331, 0.2491, 0.8208], ["O", 0.1573, 0.6057, 0.1896], ["O", 0.2832, 0.4079, 0.1689], ["O", 0.5057, 0.6106, 0.1462], ["Ga", 0.8496, 0.9722, 0.4565], ["O", 0.7047, 0.9858, 0.1638], ["O", 0.524, 0.0784, 0.0665], ["O", 0.746, 0.252, 0.5004], ["Si", 0.6007, 0.035, 0.4351], ["O", 0.0259, 0.9688, 0.5643], ["O", 0.7162, 0.4551, 0.5966], ["Ga", 0.7697, 0.1963, 0.3567], ["O", 0.6967, 0.5653, 0.2526], ["N", 0.1327, 0.8955, 0.3896], ["N", 0.5084, 0.9351, 0.4068], ["O", 0.3016, 0.9959, 0.8258], ["Ga", 0.2315, 0.289, 0.0718], ["Si", 0.6605, 0.3422, 0.5595], ["O", 0.8873, 0.3046, 0.7103], ["O", 0.5589, 0.354, 0.4741], ["O", 0.0285, 0.3061, 0.3565], ["Ga", 0.1565, 0.0637, 0.5915], ["Si", 0.9589, 0.4216, 0.3575], ["O", 0.4133, 0.7261, 0.432], ["O", 0.3306, 0.1894, 0.0242], ["Ga", 0.5657, 0.8878, 0.6366], ["O", 0.9511, 0.019, 0.0929], ["Si", 0.3064, 0.8937, 0.7349], ["O", 0.108, 0.2135, 0.5606], ["O", 0.2159, 0.9208, 0.6362], ["O", 0.2024, 0.6674, 0.3896], ["Si", 0.0383, 0.8588, 0.2964], ["O", 0.5188, 0.148, 0.3966], ["Si", 0.6174, 0.661, 0.2072], ["O", 0.8753, 0.1639, 0.2525], ["Ga", 0.9764, 0.6684, 0.9908], ["O", 0.8414, 0.8409, 0.521], ["Ga", 0.0459, 0.6475, 0.7148], ["Si", 0.5381, 0.2816, 0.3649], ["O", 0.1275, 0.9577, 0.9686], ["O", 0.537, 0.706, 0.9532], ["O", 0.6027, 0.0405, 0.5715], ["N", 0.2519, 0.8057, 0.835], ["O", 0.9716, 0.8112, 0.0271], ["Si", 0.7233, 0.9928, 0.8242], ["Ga", 0.0182, 0.2137, 0.23], ["O", 0.0927, 0.2526, 0.1116], ["O", 0.9518, 0.4698, 0.8739], ["O", 0.509, 0.1997, 0.8858], ["O", 0.7638, 0.7222, 0.6861], ["Ga", 0.1092, 0.465, 0.876], ["Si", 0.5318, 0.7938, 0.4171], ["O", 0.7474, 0.7962, 0.9164], ["N", 0.2546, 0.0878, 0.4617], ["O", 0.0409, 0.5246, 0.357], ["Si", 0.8322, 0.5155, 0.5571], ["O", 0.6917, 0.3775, 0.8637], ["O", 0.1225, 0.6089, 0.974], ["Ga", 0.1155, 0.8434, 0.5351], ["Si", 0.6721, 0.708, 0.9769], ["Ga", 0.2988, 0.8832, 0.1783], ["N", 0.6183, 0.7859, 0.5287], ["O", 0.0575, 0.0996, 0.732], ["O", 0.7138, 0.4229, 0.0753], ["O", 0.4421, 0.3361, 0.2967], ["O", 0.3365, 0.7498, 0.2324], ["O", 0.1028, 0.8903, 0.1775], ["O", 0.2032, 0.4104, 0.9776], ["Ga", 0.2368, 0.6657, 0.8812], ["Si", 0.0341, 0.9205, 0.0599], ["O", 0.6843, 0.7251, 0.108], ["Ga", 0.8448, 0.0176, 0.2022], ["Si", 0.1032, 0.6301, 0.3068], ["O", 0.1007, 0.1192, 0.3216], ["O", 0.0625, 0.7189, 0.5905], ["O", 0.6988, 0.0039, 0.9506], ["Si", 0.7534, 0.7463, 0.5561], ["O", 0.7196, 0.5863, 0.9372], ["N", 0.7318, 0.0485, 0.3859], ["O", 0.8749, 0.4085, 0.2577], ["O", 0.9184, 0.523, 0.6661], ["O", 0.9146, 0.5804, 0.0899], ["O", 0.3223, 0.887, 0.0328], ["O", 0.922, 0.9334, 0.3136], ["O", 0.8465, 0.0706, 0.5841], ["Ga", 0.8105, 0.512, 0.1673], ["Ga", 0.8346, 0.7801, 0.7982], ["Ga", 0.0299, 0.2413, 0.6866], ["Si", 0.6593, 0.0601, 0.0642], ["O", 0.801, 0.6308, 0.5015], ["O", 0.3617, 0.5408, 0.3216], ["O", 0.2484, 0.3556, 0.3846], ["O", 0.6228, 0.2662, 0.6649], ["N", 0.2988, 0.0071, 0.263], ["O", 0.4215, 0.8696, 0.6736], ["O", 0.1683, 0.5742, 0.7739], ["Ga", 0.165, 0.2369, 0.4208], ["Ga", 0.9425, 0.0114, 0.6857], ["O", 0.5279, 0.4915, 0.9666], ["O", 0.6537, 0.2777, 0.2872], ["Ga", 0.2202, 0.5285, 0.0809], ["Si", 0.6623, 0.4667, 0.9559], ["Si", 0.4736, 0.6043, 0.017], ["Si", 0.2508, 0.9166, 0.9269], ["Si", 0.331, 0.6722, 0.3407], ["Si", 0.4652, 0.1908, 0.0136], ["O", 0.6385, 0.9207, 0.7588], ["O", 0.0108, 0.7295, 0.3024]]}, "run_times": ["r²SCAN and HSE06 on the channel's crystal in our DFT code (4 atoms): 11 s on 16 vCPUs (Intel Xeon).", "melt, quench and vibrations of the glass with PET-MAD, 6 runs (123 atoms): 1,172 to 3,433 s each on 4 vCPUs (AMD EPYC, Intel Xeon).", "r²SCAN relaxation of the glass in our DFT code, 6 runs (123 atoms): 211 to 495 s each on 16 vCPUs (AMD EPYC, Intel Xeon).", "levels of the glass in our DFT code, once with HSE06 and twice with dielectric-dependent PBE0, 6 runs (123 atoms): 395 to 811 s each on 16 vCPUs (AMD EPYC, Intel Xeon).", "melt and quench of the insulator on the channel with PET-MAD, 10 runs (305 atoms): 1,363 to 1,988 s each on 16 vCPUs (AMD EPYC).", "r²SCAN relaxation of the stack in our DFT code, 10 runs (395 atoms): 344 to 1,067 s each on 16 vCPUs (Intel Xeon)."]}